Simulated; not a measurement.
{"formula": "Pd2HfGa", "space_group": "Pmmn", "property": "electric field gradients and quadrupole couplings", "method": {"name": "r²SCAN", "program": "our DFT code", "known_error": "In our tests on 74 crystals, 83 quadrupole couplings of various elements lay typically 10% from the measured ones, and within 25% four times in five, though small ones can be far off."}, "notes": ["The gradients are for atoms at rest. Vzz is the tensor's principal value of largest size. A coupling is the size of eQVzz/h, for the isotope's tabulated quadrupole moment Q (Stone, IAEA, INDC(NDS)-0833, 2021).", "Spin–orbit coupling is left out, which can move the gradients at and beside Hf. In our tests it moved some heavy elements' by next to nothing, and Bi's in Bi₂Se₃ by over half.", "The gradient at Pd is what is left of large parts that cancel. In our repeats of gradients over 0.3 × 10²¹ V/m² that passed our other checks, our DFT code's and VASP's sizes differed by over a quarter at 3 of 36 sites of Pd and 12 of 55 of Pt."], "caution": "Some of these results are doubtful; see the notes after them.", "values": {"sites": {"Pd": {"Vzz_1e21_V_per_m2": -2.35, "asymmetry": 0.27, "isotope": "105Pd", "quadrupole_coupling_size_MHz": 37.5, "highest_NQR_line_MHz": 11.1}, "Hf": {"Vzz_1e21_V_per_m2": -4.39, "asymmetry": 0.58, "isotope": "177Hf", "quadrupole_coupling_size_MHz": 358, "highest_NQR_line_MHz": 74.0}, "Ga": {"Vzz_1e21_V_per_m2": -3.14, "asymmetry": 0.25, "Vzz_axis": "along b (towards a neighbouring Hf)", "isotope": "69Ga", "quadrupole_coupling_size_MHz": 13.0, "highest_NQR_line_MHz": 6.56}}}, "structure": {"origin_choice": 2, "cell": {"a": 4.723, "b": 5.732, "c": 4.747}, "sites": [["Pd", "4e", 0.25, 0.5029, 0.1811], ["Hf", "2a", 0.25, 0.25, 0.6767], ["Ga", "2b", 0.25, 0.75, 0.6982]], "relaxed_in": "r²SCAN", "starting_structure": "a calculated one from the Alexandria database"}, "ground_state": {"method": "r²SCAN", "program": "our DFT code", "energy_above_hull_meV_per_atom": 29, "magnetic_order": "none"}, "notes_on_the_results": {"notes": ["By Löwdin's projections, Ga's p orbital along the axis of Vzz holds 0.90 electrons, and the two across it 0.86 each on average. These counts move charge from anions to cations, so they compare only between sites with like neighbours, and to about 0.03 electron. In our tests an imbalance of under 0.2 electron followed the gradient poorly.", "At Pd and Hf, a coarser mesh of k-points may change the gradient by up to a quarter, or by 0.04 × 10²¹ V/m² where it is small.", "The remaining notes are on the crystal's structure and ground state.", "Another structure of this formula, one from Alexandria in space group P6_3/mmc, lies 15 meV per atom below the crystal."]}, "run_times": {"this_property": ["Our DFT code, r²SCAN single point with electric field gradients, 2 runs (8 atoms): 17 s (2,880 k-points) and 19 s (1,440 k-points) on 16 vCPUs.", "Our DFT code, r²SCAN single point (8 atoms, 756 k-points): 65 s on 4 vCPUs (Intel Xeon).", "Together these used 14 vCPU-minutes."]}}